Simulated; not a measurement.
{"formula": "SrCu3Al5", "space_group": "Cmcm", "property": "optical response and colour of a metal", "method": {"name": "r²SCAN", "program": "dft", "known_error": "In our tests on 21 metals, its reflectance near 633 nm missed the measured one by 4 percentage points in the median, but by 19 to 28 in copper, TiN and AuAl₂, and in an earlier test by 38 in VN."}, "notes": ["The spectrum is that of independent particles, without local fields or spin–orbit coupling. The free electrons' damping isn't calculated, but taken as 0.1 eV. The transitions between bands are smeared by 0.1 eV, and their lifetimes, which would smooth peaks and dips, are left out.", "A reflectance is a flat surface's at normal incidence, and the colour is that of its mirror reflection in daylight. They and ε are means over polarisations. The film is free-standing and has that mean ε, and the sunlight is AM1.5G. The sphere is far smaller than the wavelength, and a value for a range is a mean over photon energy. The dip is the lowest clear local minimum from 390 to 750 nm, and its place is only rough.", "r²SCAN puts the filled d bands of Cu too high, so any transitions from them begin too low, in a true metal by some tenths of an eV.", "The lowest plasmon is taken as the first energy at which ε₁ rises through zero with an ε₂ under 2, or under 5 if that zero is sharp. The strongest peak of energy loss can lie far higher. Over 8 eV ε₁ often grazes zero, so the plasmon can be many eV wide, and another zero could have counted. Its energy hasn't been tested against measurement."], "structure": {"cell": {"a": 3.998, "b": 12.508, "c": 12.71}, "sites": [["Sr", "4c", 0, 0.1588, 0.25], ["Cu", "4c", 0, 0.8734, 0.25], ["Cu", "8f", 0, 0.3909, 0.5386], ["Al", "4a", 0, 0, 0], ["Al", "8f", 0, 0.1995, 0.5653], ["Al", "8f", 0, 0.441, 0.1492]], "relaxed_in": "r²SCAN", "starting_structure": "a calculated one from the Alexandria database"}, "values": {"unscreened_plasma_energy_of_free_electrons_eV": 4.43, "least_unscreened_plasma_energy_over_polarisations_eV": 3.72, "polarisation_of_plasmon_and_onset": "along a", "lowest_plasmon_eV": 13.84, "interband_onset_eV": null, "reflectance_percent": {"450 nm": 64, "550 nm": 60, "633 nm": 57, "650 nm": 57}, "permittivity_at_633_nm": {"ε1": -1.1, "ε2": 23}, "dip_in_reflectance": {"wavelength_nm": 630, "reflectance_percent": 57}, "interband_ε2": {"0.5 eV": 53, "0.75 eV": 45, "1 eV": 44, "1.25 eV": 32, "1.5 eV": 30, "2 eV": 24, "3 eV": 16, "5 eV": 4.6}, "plasmonic_quality_−ε1/ε2_at_633_nm": 0.04, "colour_CIELAB": {"L*": 82, "a*": -1, "b*": -4, "C*": 4}, "sunlight_absorbed_by_an_opaque_piece_percent": 36, "daylight_through_a_10_nm_film_percent": 17, "width_of_hyperbolic_range_eV": 0.0, "absorption_of_a_small_sphere_in_water_um2_per_um3": {"400 to 700 nm": 12, "700 to 1350 nm": 4.5}, "mean_interband_ε2_from_800_to_2500_nm": 40}, "ground_state": {"method": "r²SCAN", "program": "dft", "energy_above_hull_meV_per_atom": 50, "magnetic_order": "none"}, "notes_on_the_results": {"notes": ["The free electrons' plasma energy is 4.43 eV (5.4 along a, 4.0 along b and 3.7 along c). The plasmon is given for light polarised along a, where the crystal conducts best. That polarisation's ε₁ first rises through zero at 1.95 eV, but with an ε₂ of 18 that is too damped to count as a plasmon. The lowest zero that is sharp, or has little loss, is the plasmon at 13.84 eV.", "For light polarised along a, the ε₂ of the transitions between bands is already over 1 at 0.3 eV, the lowest energy that is looked at, so no onset is given. A clear window, in which it stays under 1 just above the plasmon, is looked for only where the plasmon lies under 5 eV.", "At 633 nm, depending on the polarisation, it reflects 52% along a, 58% along b and 60% along c, a contrast of 8 points.", "The absorption of a small sphere of it in water has no strong, clear peak between 0.5 and 5 eV, but rises to 111 μm² per μm³ by 5 eV. The sphere's plasmon needs ε₁ near −3.5 and a small ε₂.", "From 1.96 eV to 2.51 eV, ε₁ is negative for one polarisation and positive for another, and that is the widest of several such stretches. But to count as hyperbolic it has to be larger in size than ε₂ in both, and no such range is 0.05 eV wide. Within that stretch it comes nearest at 2.40 eV, where ε is 4.5 + 25i along a, −7.2 + 23i along b and −10 + 21i along c."]}, "run_times": {"this_property": ["r²SCAN single point with independent-particle optics (18 atoms, 192 k-points, 188 bands, k·p interpolation between the k-points): 75 s on 16 vCPUs (AMD EPYC)."]}}